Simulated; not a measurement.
{"series": "Selective deposition: a layer of each inhibitor on hydroxylated monoclinic ZrO₂(-111), with 4.5 bridging OH per nm²", "what_changes": "the inhibitor", "about": "These values are gathered from the members' own records, and the series may have further members that aren't given here. A pair of members is compared in the methods that have both. The methods disagree on it if two put it in opposite orders, each by more than any stated margin, and it's otherwise too close to tell if one is within that margin. Signs are counted likewise. A percentage is null where the mean size is within the margin. Agreement between methods doesn't show that they're right.", "quantities": [{"quantity": "the energy of adding the first molecule, in eV", "methods_and_checks": ["Plane-wave PAW DFT on slabs in the DFT code, with no zero-point terms. Learned potentials proposed the packings, r²SCAN+rVV10 relaxed them, and any other method is a single point on those. Each energy is that of its own equation, and the full layer is by our own criterion. A lower packing may exist. This method's transition states missed our check against measurements: r²SCAN+rVV10 put 18 of 19, mostly of small molecules on silicon and metals, lower against the gas than experiments do, and was off by 0.38 eV on average (76% of their mean size, or 3.7 decades in a rate at 250 °C), and rev-vdW-DF2 by 0.30 eV (59%). A second check judged r²SCAN+rVV10's mean errors by pass marks that we fixed beforehand. Its measurements are mostly of small molecules, and its desorptions mostly of weakly bound ones, near 200 K. The 55 free-energy barriers to desorption from metals were 22% off, mostly too high, which passes, but is no better than guessing one value for all (rev-vdW-DF2 was 30% off, mostly too low, and misses). Without Au and Ag r²SCAN+rVV10's error is 32%, which would miss. The 31 on bare oxides and graphite were 18% off, which passes (rev-vdW-DF2 was 29% off, and misses). The 20 prefactors of desorption were 1.5 decades off, mostly too high, which only just passes, but is no better than guessing one value for all. The 16 free-energy barriers to a first reaction on metals were 26% off, mostly too low, which misses (rev-vdW-DF2 was 26% off, mostly too low, and misses). The 14 free-energy barriers to a layer's decomposition on metals were 51% off, mostly too high, which misses, and is no better than guessing one value for all (rev-vdW-DF2 was 50% off, and misses). The worst was four times too high, in a perfect layer that left its fragments no free site, and 3 more layers gave no value. The 10 chances that a precursor reacts at a collision were 4.2 decades off, too high in 8, which misses, and is no better than guessing one value for all (rev-vdW-DF2 was 4.0 decades off, too high in 8, and misses). About half of those references are our estimates from the dose that saturates a face, whereas the calculation is for its best site. The 12 chances that H₂ or CH₄ reacts at a collision with a metal were 1.6 decades off, too high in 12, which passes (rev-vdW-DF2 was 1.0 decades off, too high in 10, and passes). The 43 full layers' densities were 27% off, which misses. On metals the outcome was right for 42 of 43 molecules that react on heating, and 18 of 27 that leave whole, which misses. Another 5 of its slowest cases hadn't ended. No rate was checked for a precursor of Mo, Ru or Hf, on a native oxide, or for any precursor on a layer. These are calculated steps on ideal slabs, and no forecast of whether or where a film grows, even where the methods agree. A rule that we built on such steps called 22 of 50 published cases of selective deposition rightly (44%), where always saying “no selectivity” gets 25."], "members": [{"member": "AcOH [acetic acid]", "note": "AcOH + OH* → C₂H₃O₂* + H₂O, up to 4.5 per nm².", "r²SCAN+rVV10": -1.11, "rev-vdW-DF2": -1.0, "optB88-vdW": -1.07, "HSE06-D3(BJ)": -1.19, "ωB97M-V": -1.16}, {"member": "BuSH [butanethiol]", "note": "BuSH + OH* → C₄H₉S* + H₂O, up to 3.0 per nm².", "r²SCAN+rVV10": -0.37, "rev-vdW-DF2": -0.32, "optB88-vdW": -0.41, "HSE06-D3(BJ)": -0.7, "ωB97M-V": -0.4}, {"member": "EtOH [ethanol]", "note": "EtOH + OH* → C₂H₅O* + H₂O, up to 4.5 per nm².", "r²SCAN+rVV10": -0.2, "rev-vdW-DF2": -0.17, "optB88-vdW": -0.24, "HSE06-D3(BJ)": -0.24, "ωB97M-V": -0.22}, {"member": "Hacac [acetylacetone (enol)]", "note": "Hacac + OH* → C₅H₇O₂* + H₂O, up to 3.0 per nm².", "r²SCAN+rVV10": -0.98, "rev-vdW-DF2": -0.8, "optB88-vdW": -0.98, "HSE06-D3(BJ)": -1.09, "ωB97M-V": -1.12}, {"member": "Si(nPr)(OMe)₃ [trimethoxy(propyl)silane]", "note": "Si(nPr)(OMe)₃ + H* → SiC₅H₁₃O₂* + CH₄O, up to 2.3 per nm². Its own record lists a doubt.", "r²SCAN+rVV10": -1.74, "rev-vdW-DF2": -1.49, "optB88-vdW": -1.65, "HSE06-D3(BJ)": -2.06, "ωB97M-V": -1.89}, {"member": "SiMe₂(NMe₂)₂ [bis(dimethylamino)dimethylsilane]", "note": "SiMe₂(NMe₂)₂ + H* → SiC₄H₁₂N* + C₂H₇N, up to 2.3 per nm².", "r²SCAN+rVV10": -1.61, "rev-vdW-DF2": -1.39, "optB88-vdW": -1.58, "HSE06-D3(BJ)": -1.72, "ωB97M-V": -1.71}, {"member": "SiMe₃(NMe₂) [(dimethylamino)trimethylsilane]", "note": "SiMe₃(NMe₂) + H* → SiC₃H₉* + C₂H₇N, up to 3.0 per nm².", "r²SCAN+rVV10": -1.03, "rev-vdW-DF2": -0.87, "optB88-vdW": -1.01, "HSE06-D3(BJ)": -1.18, "ωB97M-V": -1.08}, {"member": "aniline", "note": "aniline + OH* → C₆H₆N* + H₂O, up to 2.3 per nm².", "r²SCAN+rVV10": 0.06, "rev-vdW-DF2": 0.13, "optB88-vdW": 0.01, "HSE06-D3(BJ)": -0.19, "ωB97M-V": -0.02}, {"member": "butanal", "note": "butanal + H* → C₄H₉O*, up to 3.0 per nm².", "r²SCAN+rVV10": -1.51, "rev-vdW-DF2": -1.33, "optB88-vdW": -1.41, "HSE06-D3(BJ)": -1.58, "ωB97M-V": -1.5}, {"member": "hexyne [3-hexyne]", "note": "hexyne + H* → C₆H₁₁*, up to 3.0 per nm². Its own record lists a doubt.", "r²SCAN+rVV10": -1.97, "rev-vdW-DF2": -1.78, "optB88-vdW": -1.91, "HSE06-D3(BJ)": -2.11, "ωB97M-V": -1.86}, {"member": "pyridine", "note": "pyridine → pyridine*, up to 3.8 per nm². Its own record lists a doubt.", "r²SCAN+rVV10": -1.19, "rev-vdW-DF2": -1.05, "optB88-vdW": -1.19, "HSE06-D3(BJ)": -1.26, "ωB97M-V": -1.26}]}, {"quantity": "the mean energy of adding a molecule, up to the full layer, in eV", "methods_and_checks": ["Plane-wave PAW DFT on slabs in the DFT code, with no zero-point terms. Learned potentials proposed the packings, r²SCAN+rVV10 relaxed them, and any other method is a single point on those. Each energy is that of its own equation, and the full layer is by our own criterion. A lower packing may exist. This method's transition states missed our check against measurements: r²SCAN+rVV10 put 18 of 19, mostly of small molecules on silicon and metals, lower against the gas than experiments do, and was off by 0.38 eV on average (76% of their mean size, or 3.7 decades in a rate at 250 °C), and rev-vdW-DF2 by 0.30 eV (59%). A second check judged r²SCAN+rVV10's mean errors by pass marks that we fixed beforehand. Its measurements are mostly of small molecules, and its desorptions mostly of weakly bound ones, near 200 K. The 55 free-energy barriers to desorption from metals were 22% off, mostly too high, which passes, but is no better than guessing one value for all (rev-vdW-DF2 was 30% off, mostly too low, and misses). Without Au and Ag r²SCAN+rVV10's error is 32%, which would miss. The 31 on bare oxides and graphite were 18% off, which passes (rev-vdW-DF2 was 29% off, and misses). The 20 prefactors of desorption were 1.5 decades off, mostly too high, which only just passes, but is no better than guessing one value for all. The 16 free-energy barriers to a first reaction on metals were 26% off, mostly too low, which misses (rev-vdW-DF2 was 26% off, mostly too low, and misses). The 14 free-energy barriers to a layer's decomposition on metals were 51% off, mostly too high, which misses, and is no better than guessing one value for all (rev-vdW-DF2 was 50% off, and misses). The worst was four times too high, in a perfect layer that left its fragments no free site, and 3 more layers gave no value. The 10 chances that a precursor reacts at a collision were 4.2 decades off, too high in 8, which misses, and is no better than guessing one value for all (rev-vdW-DF2 was 4.0 decades off, too high in 8, and misses). About half of those references are our estimates from the dose that saturates a face, whereas the calculation is for its best site. The 12 chances that H₂ or CH₄ reacts at a collision with a metal were 1.6 decades off, too high in 12, which passes (rev-vdW-DF2 was 1.0 decades off, too high in 10, and passes). The 43 full layers' densities were 27% off, which misses. On metals the outcome was right for 42 of 43 molecules that react on heating, and 18 of 27 that leave whole, which misses. Another 5 of its slowest cases hadn't ended. No rate was checked for a precursor of Mo, Ru or Hf, on a native oxide, or for any precursor on a layer. These are calculated steps on ideal slabs, and no forecast of whether or where a film grows, even where the methods agree. A rule that we built on such steps called 22 of 50 published cases of selective deposition rightly (44%), where always saying “no selectivity” gets 25."], "members": [{"member": "AcOH [acetic acid]", "note": "AcOH + OH* → C₂H₃O₂* + H₂O, up to 4.5 per nm².", "r²SCAN+rVV10": -0.83, "rev-vdW-DF2": -0.72, "optB88-vdW": -0.82, "HSE06-D3(BJ)": -0.85, "ωB97M-V": -0.89}, {"member": "BuSH [butanethiol]", "note": "BuSH + OH* → C₄H₉S* + H₂O, up to 3.0 per nm².", "r²SCAN+rVV10": -0.24, "rev-vdW-DF2": -0.23, "optB88-vdW": -0.34, "HSE06-D3(BJ)": -0.58, "ωB97M-V": -0.29}, {"member": "EtOH [ethanol]", "note": "EtOH + OH* → C₂H₅O* + H₂O, up to 4.5 per nm².", "r²SCAN+rVV10": -0.18, "rev-vdW-DF2": -0.17, "optB88-vdW": -0.25, "HSE06-D3(BJ)": -0.25, "ωB97M-V": -0.22}, {"member": "Hacac [acetylacetone (enol)]", "note": "Hacac + OH* → C₅H₇O₂* + H₂O, up to 3.0 per nm².", "r²SCAN+rVV10": -0.85, "rev-vdW-DF2": -0.68, "optB88-vdW": -0.91, "HSE06-D3(BJ)": -0.97, "ωB97M-V": -1.02}, {"member": "Si(nPr)(OMe)₃ [trimethoxy(propyl)silane]", "note": "Si(nPr)(OMe)₃ + H* → SiC₅H₁₃O₂* + CH₄O, up to 2.3 per nm². Its own record lists a doubt.", "r²SCAN+rVV10": -1.77, "rev-vdW-DF2": -1.55, "optB88-vdW": -1.77, "HSE06-D3(BJ)": -2.09, "ωB97M-V": -1.96}, {"member": "SiMe₂(NMe₂)₂ [bis(dimethylamino)dimethylsilane]", "note": "SiMe₂(NMe₂)₂ + H* → SiC₄H₁₂N* + C₂H₇N, up to 2.3 per nm².", "r²SCAN+rVV10": -1.71, "rev-vdW-DF2": -1.5, "optB88-vdW": -1.73, "HSE06-D3(BJ)": -1.92, "ωB97M-V": -1.84}, {"member": "SiMe₃(NMe₂) [(dimethylamino)trimethylsilane]", "note": "SiMe₃(NMe₂) + H* → SiC₃H₉* + C₂H₇N, up to 3.0 per nm².", "r²SCAN+rVV10": -1.03, "rev-vdW-DF2": -0.89, "optB88-vdW": -1.07, "HSE06-D3(BJ)": -1.23, "ωB97M-V": -1.1}, {"member": "aniline", "note": "aniline + OH* → C₆H₆N* + H₂O, up to 2.3 per nm².", "r²SCAN+rVV10": 0.01, "rev-vdW-DF2": 0.07, "optB88-vdW": -0.07, "HSE06-D3(BJ)": -0.26, "ωB97M-V": -0.07}, {"member": "butanal", "note": "butanal + H* → C₄H₉O*, up to 3.0 per nm².", "r²SCAN+rVV10": -1.47, "rev-vdW-DF2": -1.28, "optB88-vdW": -1.41, "HSE06-D3(BJ)": -1.57, "ωB97M-V": -1.51}, {"member": "hexyne [3-hexyne]", "note": "hexyne + H* → C₆H₁₁*, up to 3.0 per nm². Its own record lists a doubt.", "r²SCAN+rVV10": -1.96, "rev-vdW-DF2": -1.79, "optB88-vdW": -1.97, "HSE06-D3(BJ)": -2.08, "ωB97M-V": -1.91}, {"member": "pyridine", "note": "pyridine → pyridine*, up to 3.8 per nm². Its own record lists a doubt.", "r²SCAN+rVV10": -1.19, "rev-vdW-DF2": -1.05, "optB88-vdW": -1.24, "HSE06-D3(BJ)": -1.28, "ωB97M-V": -1.27}]}]}